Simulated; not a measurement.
{"formula": "K3CrPu3S8", "space_group": "R-3m", "property": "orbital make-up of the electronic states", "method": {"name": "r²SCAN+rVV10, with Löwdin's projections of the states", "program": "our DFT code", "known_error": "In our tests on 61 crystals, our DFT code and VASP agreed within 0.05 eV on a centre and 1 point on a share nine times in ten, but another choice of orbitals often changes a share by 10 to 60% of itself, and typically moves a centre by 0.1 eV, or by 0.3 for an early metal's d and 0.7 for a metal's p."}, "notes": ["Our DFT code projects the states on free atoms' orbitals, made orthogonal by Löwdin's method, and our own script averages over energy, so counts and shares are approximate.", "A shell's centre is the mean energy of the middle 80% of its filled states, over all its element's atoms, and its marks are the means around their 10% and 90% points. Its count includes its share of the bonds, so a formally empty shell has one too.", "Energies are from the Fermi level, and states are counted down to −12 eV, or −17 for K 3p, Cr 3d, Pu 6d and S 3p. A shell may have gaps between its marks, so its centre is a mean and needn't be a level. Weight in a distant band can pull a mark far out, and the centre too.", "In reality the 5f states of Pu are much changed by spin–orbit coupling and by correlation, which are left out, so their figures are only a rough guide.", "Densities of states are of both spins, and are converged to about 5%, except beside narrow peaks and in dips. Those at the Fermi level are averaged over about 0.1 eV, so beside a steep edge they take in its tail.", "The empty d shell of K isn't projected on, though those of Ca, Sr and Ba are. So the other atoms' figures take in part of that weight, and can read up to about a fifth higher than they would beside one of those three.", "The rest of the states lies in shells that aren't named, such as most elements' outer s, or in no orbital, as between the atoms. Most metals' empty p shells aren't projected on, so their neighbours' counts and shares take in part of that weight.", "The d shell of Pu is wide enough to take in part of the neighbours' states, so its weight in the filled states and at the Fermi level can be too high.", "The remaining notes are on the crystal's structure and ground state.", "A partly filled 5f shell has several states in r²SCAN, and a calculation can end in one that is up to 0.1 eV per atom above the lowest, with another gap and another ranking of the magnetic orders.", "Without a U, r²SCAN+rVV10 can turn an insulating sulfide or selenide with moments into a metal, as r²SCAN did GaV₄S₈ in our tests, though most such metals had no gap in HSE06 either.", "r²SCAN+rVV10 can give a metal moments that are too large, or that the real one lacks, and can choose the wrong order."], "caution": "The crystal's structure or ground state is in some doubt; see the notes after the results.", "structure": {"cell": {"a": 7.923, "c": 22.052}, "sites": [["K", "9d", 0.5, 0, 0.5], ["Cr", "3a", 0, 0, 0], ["Pu", "9e", 0.5, 0, 0], ["S", "6c", 0, 0, 0.2637], ["S", "18h", 0.1526, 0.8474, 0.0621]], "relaxed_in": "r²SCAN+rVV10", "starting_structure": "a calculated one from the Alexandria database"}, "values": {"filled_shells": {"K 3p": {"electrons_per_atom": 6.0, "centre_eV": -14.19, "lower_mark_eV": -14.4, "upper_mark_eV": -13.8}, "Cr 3d": {"electrons_per_atom": 4.6, "centre_eV": -2.63, "lower_mark_eV": -4.6, "upper_mark_eV": -1.3}, "Pu 6d": {"electrons_per_atom": 2.1, "centre_eV": null, "lower_mark_eV": null, "upper_mark_eV": -2.3}, "Pu 5f": {"electrons_per_atom": 5.2, "centre_eV": -1.31, "lower_mark_eV": -2.6, "upper_mark_eV": -0.4}, "S 3p": {"electrons_per_atom": 4.7, "centre_eV": -2.98, "lower_mark_eV": -4.3, "upper_mark_eV": -1.7}}, "states_at_the_fermi_level_per_eV_per_atom": 0.51, "mean_states_per_eV_per_atom_in_ranges_from_the_fermi_level": {"−1.5 to 0 eV": 0.62, "−0.3 to 0 eV": 0.39, "0 to 0.3 eV": 0.22, "0 to 1.5 eV": 0.39}, "shares_at_the_fermi_level_percent": {"Pu 5f": 95, "S 3p": 3, "Pu 6d": 1, "the rest": 1}, "states_at_the_fermi_level_per_eV_per_atom_of_its_element": {"Cr 3d": 0.011, "Pu 6d": 0.031, "Pu 5f": 2.43, "S 3p": 0.025}}, "ground_state": {"method": "r²SCAN+rVV10", "program": "our DFT code", "energy_above_hull_meV_per_atom": 38, "magnetic_order": "ferromagnetic", "kind_of_order_is_decided_in_this_method": false}, "notes_on_the_results": {"notes": ["Part of Pu 6d lies far down, among the s bands, which pull its lower mark down to −12.8 eV, and can pull its centre too, which comes out at −5.28 eV, so neither is given as a value.", "Within 1.5 eV of the Fermi level the density of states, per eV and atom and averaged over about 0.1 eV, is highest (1.34) at −1.30 eV. It stays above half of that from −1.43 to −0.83 eV. Unaveraged, it is under 0.002, as in a gap or a very light band, from about −0.61 to −0.36 eV.", "The remaining notes are on the crystal's structure and ground state.", "The ground state's moments on plutonium are the spins alone, without the orbital moments that spin–orbit coupling brings. The real moments on plutonium, and their order, may be quite different, or they may vanish.", "The magnetic order is undecided, since the lowest states are too close to rank with confidence.", "The Cr ions lie on a symmetry axis and, by a rough count from the net moment, may have their d level partly filled, and no run started from a Jahn–Teller distortion that alternates from ion to ion. So r²SCAN+rVV10 could have missed a gap that needs such a distortion, or an order of the orbitals or charges.", "The ground state's Fermi level lies about 0.3 eV above a gap of about 0.3 eV, with 2 electrons between them for every 15 atoms, and less than 0.1 eV below a gap of about 0.4 eV, with 1 hole between them for every 15 atoms. r²SCAN puts the filled 5f levels of plutonium too high and the empty ones too low, which can close a gap, and then makes its magnetic order unreliable."]}, "run_times": {"this_property": ["Our DFT code, r²SCAN+rVV10 single point with density of states (15 atoms, 6×6×6 k-mesh, 10×10×10 k-mesh for the density of states, spin-polarised): 3.3 min on 16 vCPUs (Intel Xeon)."]}}